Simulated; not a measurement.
{"formula": "Sr3SnS4", "space_group": "Pmm2", "property": "relaxed structure and formation energy", "method": {"name": "r²SCAN+rVV10", "program": "dft", "known_error": "On compounds with a large volume per atom in our tests, it missed measured formation enthalpies by 0.06 eV per atom and volumes by 1.7% on average. Its competing phases and elements may have used one too. Put on one zero, their energies agreed within 0.13 meV per atom in nine of ten, but about one magnetic run in fifty ended in another state."}, "notes": ["A learned potential took the relaxation's first steps, and DFT finished it. No distortion of lower symmetry was looked for, except any that an order of spins or orbitals brings, so the crystal may be unstable against one.", "The values with spin–orbit coupling rest on a further run, with no atom moved. All the others leave it out.", "The hull is built from a list of measured and predicted phases of these elements, in the same method. Most of those were relaxed by a learned potential and then loosely by DFT, which in a few left the potential's cell as it was.", "A label such as Sr1 counts that element's sites, in the structure's order.", "The formation energy is relative to fcc Sr (ferromagnetic in r²SCAN+rVV10, unlike the real metal; the moments lower that metal by about 8 meV per Sr atom), grey Sn and orthorhombic S₈."], "caution": "Some of these results are doubtful; see the notes after them.", "values": {"formation_energy_eV_per_atom": -1.973, "energy_above_hull_meV_per_atom": 28, "cohesive_energy_eV_per_atom": 4.67, "band_gap_eV": 0.88, "gap_is_direct": false, "least_direct_gap_eV": 0.9, "density_g_per_cm3": 3.96, "volume_Å3_per_atom": 26.74, "magnetic_order": "none", "formation_energy_with_spin_orbit_eV_per_atom": -1.97, "band_gap_with_spin_orbit_eV": 0.85, "least_direct_gap_with_spin_orbit_eV": 0.86, "dimensions_of_bonding": 3, "is_polar": true, "nearest_neighbours_Å": {"Sn–S": 2.72, "Sr–S": 2.97}, "neighbours": {"Sr1": "6 S (4 at 2.99 and 2 at 3.01 Å) [SrS₆ octahedron]", "Sr2": "6 S at 2.97 to 3.03 Å [SrS₆ octahedron, angles 85 to 96°]", "Sn": "6 S (2 at 2.72, 2 at 2.96 and 2 at 3.29 Å)", "S1": "6 Sr (4 at 2.99 and 2 at 3.03 Å)", "S2": "4 Sn (2 at 2.72 and 2 at 3.29 Å) and 2 Sr at 2.97 Å", "S3": "1 Sn at 2.96 Å and 5 Sr (2 at 2.99, 2 at 3.00 and 1 at 3.01 Å)"}, "lowest_mixture_of_other_formulas": [{"formula": "SrS", "space_group": "Fm-3m", "share_of_atoms": 0.5, "formation_energy_eV_per_atom": -2.489, "structure_is_from": "the Materials Project"}, {"formula": "SrSnS2", "space_group": "P2_1/c", "share_of_atoms": 0.5, "formation_energy_eV_per_atom": -1.512, "structure_is_by_analogy": true}], "energy_above_that_mixture_meV_per_atom": 28}, "structure": {"cell": {"a": 4.207, "b": 11.939, "c": 4.259}, "sites": [["Sr", "1a", 0, 0, 0], ["Sr", "2h", 0.5, 0.2536, 0.4984], ["Sn", "1b", 0, 0.5, 0.0011], ["S", "1c", 0.5, 0, 0.4997], ["S", "1d", 0.5, 0.5, 0.4058], ["S", "2g", 0, 0.252, 0.0009]], "relaxed_in": "r²SCAN+rVV10", "before_relaxation": {"source": "a calculated one from the Open Quantum Materials Database", "space_group": "Pmm2", "cell": {"a": 4.236, "b": 12.017, "c": 4.282}, "sites": [["Sr", "1a", 0, 0, 0], ["Sr", "2h", 0.5, 0.2532, 0.4983], ["Sn", "1b", 0, 0.5, 0.0102], ["S", "1c", 0.5, 0, 0.5003], ["S", "1d", 0.5, 0.5, 0.4269], ["S", "2g", 0, 0.2519, 0.0003]]}}, "notes_on_the_results": {"notes": ["Through its 6 S, Sr1 shares edges with 12 Sr, and corners with 4 Sr (Sr–S–Sr 180°) and 2 Sn. Through its 6 S, Sr2 shares edges with 8 Sr and 4 Sn, and corners with 6 Sr (Sr–S–Sr 165 to 180°). Through its 6 S, Sn shares edges with 8 Sr and 4 Sn, and corners with 2 Sr and 4 Sn (Sn–S–Sn 169°).", "Another structure of this formula, one built by analogy with a form of Sr₃PbS₄, in space group Pmmm, lies 12 meV per atom above the crystal.", "The relaxed crystal is itself among the listed phases, one from OQMD.", "No moments survive from a start with parallel spins.", "The band gap is indirect, from the zone-boundary point k = (0, 0.5, 0.5) to the zone-boundary point k = (0, 0, 0.5). At their nearest, the two edges' k-points lie 0.26 Å⁻¹ apart. The least direct gap lies at the zone-boundary point k = (0, 0.5, 0.5). Here k is in the reciprocal axes of the conventional cell.", "At its size, the gap in r²SCAN+rVV10 is typically 20 to 40% too narrow, by our tests, and can be under half the real one."]}, "run_times": {"relaxation_and_ground_state": ["The learned potential PET-MAD, first guess at the structure, which DFT may not use (8 atoms): 15 s on 4 vCPUs (AMD EPYC).", "r²SCAN+rVV10 single point, 3 runs (8 atoms): from 10 s (32 k-points) to 19 s (196 k-points) on 4 vCPUs, summing to 47 s.", "r²SCAN+rVV10 relaxation (8 atoms, 50 k-points, 5 steps): 24 s on 4 vCPUs (AMD EPYC).", "r²SCAN+rVV10 single point with band energies (8 atoms, 50 k-points, bands at 85 k-points): 8 s on 16 vCPUs (AMD EPYC).", "r²SCAN+rVV10 single point with band energies (8 atoms, 50 k-points, bands at 25 k-points): 13 s on 4 vCPUs (AMD EPYC).", "r²SCAN+rVV10+SOC single point with band energies (8 atoms, 32 k-points, bands at 10 k-points): 12 s on 16 vCPUs (AMD EPYC).", "Together these used 12 vCPU-minutes."]}}